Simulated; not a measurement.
{"material": "amorphous Zr₀.₈Hf₀.₂O₁.₄₅N₀.₃₆ on SiGe", "family": "amorphous insulators on silicon, germanium and other cubic channels", "design": {"channel": "SiGe", "host": "Zr", "guest": "Hf", "share": 0.2, "nitrogen": 0.2}, "what": "one cell of amorphous Zr₀.₈Hf₀.₂O₁.₄₅N₀.₃₆", "formula": "Hf7Zr28N12O52", "method": "Quenched from the melt with the learned potential PET-MAD, which also gave the vibrations, and relaxed with its cell in r²SCAN (our DFT code). The gap with vibrations is from one snapshot, so its difference from the gap at rest is noisy. A gap is at Γ. It passes over one filled level for every 20 anions, and up to as many empty ones that are spread over fewer than ten atoms. The optical permittivity is from r²SCAN in VASP.", "check_against_measurements": {"summary": "This method failed its check, against internal photoemission from one group on 12 channels and photoemission from seven groups on silicon. Between channels, a change in the insulator's conduction edge over the channel's valence edge was 0.68 eV off (root mean square), where 0.5 was allowed and predicting no change gives 0.70. A change of insulator was 0.69 eV off for electrons, against 0.64, and 0.87 for holes, against 0.92. Without silica, both were about twice as far off as predicting no change. Against internal photoemission, the conduction edges of insulators other than silica lay 0.5 eV too low on silicon, on average, and 0.5 eV too high on germanium. Barriers for holes were 0.7 eV too high on average, and Al₂O₃'s and HfO₂'s on silicon 0.9 to 2.3 eV too high. Nine of the alloy channels weren't compared, SiGe among them. The channel's gap, which the barrier for electrons subtracts, is unchecked, as are the density, the permittivity and the bonds.", "properties": {}}, "caveats": ["By our own rule, a cell is partly crystallised if its cations' strongest Bragg peak is over half a perfect crystal's. Glassy ones have 0.15 to 0.4 of it, and some lie between.", "The hybrid's gaps of these glasses can miss those of real films by about 2 eV either way. Silica's is 9.9 eV against a measured 8.9 (Afanas'ev and Stesmans, 2000)."], "quench_ps": 14.4, "partly_crystallised": false, "density_g_cm3": 5.726, "optical_permittivity_zz": 4.754, "gap_ev": {"r2scan": 3.583, "hse06": 4.452, "dielectric_dependent_pbe0": 4.876, "dielectric_dependent_pbe0_with_vibrations": 4.631}, "cations": {"Hf": {"anions_around": 5.714, "median_bond_angstrom": 2.085}, "Zr": {"anions_around": 6.143, "median_bond_angstrom": 2.131}}, "largest_force_left_ev_angstrom": 0.061, "structure_from_learned_potential": {"lattice_angstrom": [[11.127, 0.0, 0.0], [0.0, 11.127, 0.0], [0.0, 0.0, 11.127]], "sites_fractional": [["Hf", 0.6351, 0.0565, 0.6313], ["O", 0.6343, 0.9196, 0.5019], ["N", 0.6479, 0.4556, 0.9036], ["O", 0.5559, 0.798, 0.2318], ["Zr", 0.2103, 0.6353, 0.7066], ["Zr", 0.9111, 0.016, 0.8728], ["Zr", 0.6869, 0.4756, 0.6912], ["Zr", 0.2228, 0.9345, 0.9963], ["O", 0.8887, 0.1825, 0.2508], ["N", 0.6862, 0.2853, 0.7042], ["O", 0.6073, 0.1345, 0.9782], ["Zr", 0.7425, 0.766, 0.1875], ["N", 0.8878, 0.8386, 0.8553], ["O", 0.876, 0.0708, 0.0436], ["N", 0.6256, 0.6121, 0.5207], ["Zr", 0.3619, 0.1249, 0.5612], ["Zr", 0.4464, 0.5963, 0.5332], ["N", 0.8918, 0.7915, 0.5512], ["Hf", 0.4306, 0.1358, 0.0391], ["Zr", 0.8659, 0.2187, 0.6776], ["O", 0.2652, 0.8733, 0.8256], ["O", 0.4281, 0.2663, 0.1754], ["O", 0.2557, 0.4607, 0.2703], ["O", 0.7398, 0.9427, 0.2511], ["Zr", 0.2778, 0.3836, 0.4579], ["Hf", 0.7935, 0.2124, 0.3943], ["O", 0.6881, 0.5706, 0.2021], ["O", 0.1179, 0.8083, 0.6739], ["Zr", 0.9972, 0.6889, 0.0264], ["Hf", 0.5095, 0.2678, 0.3514], ["Hf", 0.3009, 0.6375, 0.2013], ["O", 0.0521, 0.6013, 0.6087], ["O", 0.3412, 0.3031, 0.615], ["O", 0.3038, 0.5174, 0.8145], ["Zr", 0.5626, 0.966, 0.3408], ["Zr", 0.1476, 0.9904, 0.718], ["O", 0.7597, 0.7275, 0.3702], ["Zr", 0.4943, 0.8443, 0.0662], ["O", 0.1013, 0.389, 0.4249], ["N", 0.5142, 0.7273, 0.905], ["Zr", 0.2793, 0.8291, 0.4702], ["N", 0.3766, 0.5294, 0.0698], ["O", 0.7997, 0.6675, 0.0159], ["O", 0.3207, 0.7981, 0.1108], ["O", 0.3869, 0.2912, 0.9375], ["Zr", 0.9744, 0.4519, 0.5466], ["Zr", 0.2887, 0.3701, 0.0893], ["O", 0.1105, 0.3734, 0.7087], ["O", 0.2281, 0.9937, 0.5509], ["N", 0.5365, 0.1452, 0.4927], ["O", 0.4246, 0.9667, 0.9465], ["O", 0.9012, 0.2503, 0.883], ["Zr", 0.7127, 0.0761, 0.1287], ["O", 0.6357, 0.8644, 0.727], ["O", 0.0849, 0.8337, 0.0417], ["Zr", 0.9538, 0.7315, 0.7142], ["Zr", 0.7296, 0.5373, 0.384], ["O", 0.2718, 0.5303, 0.5685], ["O", 0.7939, 0.4662, 0.5398], ["O", 0.1333, 0.7751, 0.3846], ["O", 0.9228, 0.2738, 0.513], ["N", 0.3676, 0.7474, 0.63], ["O", 0.1228, 0.6077, 0.153], ["O", 0.6827, 0.8794, 0.0306], ["O", 0.5091, 0.5199, 0.7072], ["O", 0.4607, 0.0175, 0.6871], ["Zr", 0.9348, 0.2491, 0.0812], ["O", 0.0934, 0.0229, 0.8973], ["Zr", 0.7142, 0.7696, 0.8744], ["Hf", 0.0164, 0.4357, 0.8581], ["O", 0.8892, 0.4197, 0.7259], ["Zr", 0.7498, 0.4805, 0.058], ["N", 0.9297, 0.5432, 0.3666], ["Zr", 0.7006, 0.2604, 0.8909], ["O", 0.7852, 0.1041, 0.5398], ["O", 0.5155, 0.0167, 0.1572], ["O", 0.0917, 0.318, 0.1626], ["Zr", 0.9581, 0.7296, 0.3864], ["O", 0.7675, 0.6558, 0.7322], ["O", 0.2615, 0.0927, 0.0716], ["Zr", 0.7141, 0.7687, 0.5641], ["O", 0.9229, 0.7541, 0.203], ["O", 0.1603, 0.3538, 0.9415], ["O", 0.365, 0.6783, 0.3745], ["N", 0.0518, 0.6167, 0.8544], ["O", 0.3935, 0.941, 0.3924], ["O", 0.9835, 0.0704, 0.7033], ["N", 0.7583, 0.2961, 0.0806], ["Hf", 0.4398, 0.8558, 0.7709], ["O", 0.9367, 0.461, 0.0377], ["O", 0.7576, 0.083, 0.7849], ["Zr", 0.0668, 0.4633, 0.2596], ["O", 0.6819, 0.3537, 0.3629], ["O", 0.2571, 0.1372, 0.7414], ["Zr", 0.2662, 0.3145, 0.7852], ["O", 0.4547, 0.4322, 0.4219], ["O", 0.33, 0.2193, 0.3983], ["Zr", 0.4692, 0.5439, 0.8953], ["O", 0.643, 0.1426, 0.2893]]}, "structure_after_r2scan": {"lattice_angstrom": [[11.65, 0.21, -0.235], [0.21, 11.116, -0.128], [-0.235, -0.128, 10.767]], "sites_fractional": [["Hf", 0.6318, 0.046, 0.6323], ["O", 0.6304, 0.9083, 0.5038], ["N", 0.6522, 0.4641, 0.9001], ["O", 0.5613, 0.7938, 0.2382], ["Zr", 0.2015, 0.6218, 0.6985], ["Zr", 0.91, 0.0144, 0.8671], ["Zr", 0.682, 0.4853, 0.6928], ["Zr", 0.2236, 0.9401, 0.9977], ["O", 0.8638, 0.1493, 0.2451], ["N", 0.6984, 0.3001, 0.7024], ["O", 0.6095, 0.1352, 0.9792], ["Zr", 0.7421, 0.7614, 0.202], ["N", 0.886, 0.8344, 0.8732], ["O", 0.8638, 0.0515, 0.0412], ["N", 0.6221, 0.6038, 0.5192], ["Zr", 0.3651, 0.109, 0.5289], ["Zr", 0.4478, 0.5953, 0.5294], ["N", 0.8832, 0.8023, 0.5636], ["Hf", 0.4393, 0.1312, 0.0267], ["Zr", 0.8602, 0.2163, 0.6767], ["O", 0.2712, 0.8976, 0.8206], ["O", 0.4456, 0.27, 0.1656], ["O", 0.25, 0.4529, 0.2515], ["O", 0.7296, 0.9385, 0.2708], ["Zr", 0.2798, 0.3814, 0.4442], ["Hf", 0.7847, 0.2029, 0.3917], ["O", 0.6941, 0.5693, 0.2043], ["O", 0.1116, 0.8041, 0.6944], ["Zr", 0.9925, 0.7164, 0.0393], ["Hf", 0.5135, 0.2714, 0.3471], ["Hf", 0.2886, 0.6436, 0.1899], ["O", 0.0388, 0.6126, 0.5837], ["O", 0.332, 0.2858, 0.6039], ["O", 0.3133, 0.5383, 0.8154], ["Zr", 0.5592, 0.9757, 0.3435], ["Zr", 0.141, 0.995, 0.7146], ["O", 0.7678, 0.7128, 0.384], ["Zr", 0.4932, 0.8379, 0.0713], ["O", 0.1089, 0.3858, 0.4227], ["N", 0.5203, 0.7308, 0.9019], ["Zr", 0.2799, 0.8285, 0.4643], ["N", 0.3866, 0.5393, 0.0705], ["O", 0.798, 0.6738, 0.0247], ["O", 0.324, 0.8024, 0.1057], ["O", 0.3962, 0.2901, 0.923], ["Zr", 0.9861, 0.4406, 0.5491], ["Zr", 0.316, 0.3798, 0.0839], ["O", 0.1373, 0.4291, 0.7062], ["O", 0.2274, 0.9921, 0.5514], ["N", 0.5346, 0.1324, 0.4804], ["O", 0.4388, 0.9635, 0.9393], ["O", 0.8882, 0.2255, 0.888], ["Zr", 0.7136, 0.0583, 0.1305], ["O", 0.63, 0.8677, 0.731], ["O", 0.0949, 0.844, 0.0606], ["Zr", 0.956, 0.7342, 0.7236], ["Zr", 0.7407, 0.5259, 0.39], ["O", 0.2772, 0.5343, 0.5529], ["O", 0.8153, 0.496, 0.5625], ["O", 0.1266, 0.7728, 0.4001], ["O", 0.9093, 0.2747, 0.5034], ["N", 0.3641, 0.7518, 0.6234], ["O", 0.1176, 0.6105, 0.148], ["O", 0.6772, 0.8794, 0.0421], ["O", 0.5064, 0.517, 0.7004], ["O", 0.4596, 0.0269, 0.6825], ["Zr", 0.9189, 0.2303, 0.0866], ["O", 0.0843, 0.0154, 0.9002], ["Zr", 0.7151, 0.7769, 0.8816], ["Hf", 0.033, 0.445, 0.8728], ["O", 0.9316, 0.3849, 0.7284], ["Zr", 0.7615, 0.4881, 0.0552], ["N", 0.9299, 0.5281, 0.3584], ["Zr", 0.6996, 0.2607, 0.8943], ["O", 0.7709, 0.1025, 0.538], ["O", 0.5098, 0.0129, 0.1583], ["O", 0.0541, 0.2955, 0.1797], ["Zr", 0.9631, 0.7184, 0.4125], ["O", 0.766, 0.6589, 0.7396], ["O", 0.2764, 0.0969, 0.0617], ["Zr", 0.7155, 0.7595, 0.5672], ["O", 0.9196, 0.7577, 0.2179], ["O", 0.1795, 0.3694, 0.9496], ["O", 0.357, 0.6813, 0.3617], ["N", 0.0487, 0.6216, 0.862], ["O", 0.3928, 0.9495, 0.3999], ["O", 0.9752, 0.0636, 0.6948], ["N", 0.7586, 0.3049, 0.0801], ["Hf", 0.4398, 0.8641, 0.7671], ["O", 0.9409, 0.4598, 0.0367], ["O", 0.7514, 0.0799, 0.7796], ["Zr", 0.06, 0.4585, 0.2457], ["O", 0.6771, 0.3523, 0.3819], ["O", 0.2189, 0.1543, 0.7556], ["Zr", 0.2704, 0.3167, 0.7781], ["O", 0.4487, 0.432, 0.4177], ["O", 0.3411, 0.2195, 0.3754], ["Zr", 0.4759, 0.5532, 0.8921], ["O", 0.6383, 0.1478, 0.2796]]}, "run_times": ["r²SCAN and HSE06 on the channel's crystal in our DFT code (8 atoms): 40 s on 16 vCPUs (AMD EPYC).", "melt, quench and vibrations of the glass with PET-MAD, 6 runs (99 atoms): 748 to 872 s each on 4 vCPUs (Intel Xeon).", "r²SCAN relaxation of the glass in our DFT code, 6 runs (99 atoms): 153 to 551 s each on 16 vCPUs (AMD EPYC, Intel Xeon).", "levels of the glass in our DFT code, once with HSE06 and twice with dielectric-dependent PBE0, 6 runs (99 atoms): 243 to 441 s each on 16 vCPUs (AMD EPYC).", "melt and quench of the insulator on the channel with PET-MAD, 10 runs (218 atoms): 1,100 to 1,561 s each on 16 vCPUs (AMD EPYC).", "r²SCAN relaxation of the stack in our DFT code, 10 runs (218 atoms): 206 to 440 s each on 16 vCPUs (AMD EPYC, Intel Xeon)."]}